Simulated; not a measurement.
{"formula": "Fe6GeSi", "space_group": "P4/mmm", "property": "Bader charges", "method": {"name": "r²SCAN, with Bader's analysis of the density", "program": "our DFT code", "known_error": "In our tests on over 100 crystals, our DFT code's and VASP's mean charges of an element differed by 0.01 e in the median, and by about 0.3 e at most, in perchlorates, where our DFT code's match a calculation with all the electrons."}, "notes": ["A Bader charge is not an oxidation state: in a salt it's usually smaller, and in an alloy it also counts how the atoms share the space.", "Our own script averages the atoms' charges, and gives any maximum of the density on a bond between two like atoms of a non-metal or metalloid to those atoms.", "Electrons between the atoms, as in an electride, count as an atom's unless the density has a maximum there.", "The remaining notes are on the crystal's structure and ground state.", "r²SCAN puts the magnetic metals Cr, Fe and Co too low in energy beside many of their compounds, so one that has been made can seem unstable, most of all where that element is among its competing phases.", "r²SCAN can give a metal moments that are too large, or that the real one lacks, and can choose the wrong order."], "structure": {"cell": {"a": 3.635, "c": 7.249}, "sites": [["Fe", "1a", 0, 0, 0], ["Fe", "1b", 0, 0, 0.5], ["Fe", "4i", 0, 0.5, 0.255], ["Ge", "1c", 0.5, 0.5, 0], ["Si", "1d", 0.5, 0.5, 0.5]], "relaxed_in": "r²SCAN", "starting_structure": "a guess, made by putting other elements into another crystal's structure, and relaxing or resizing it with learned potentials"}, "values": {"mean_charges_e": {"Fe": 0.15, "Ge": -0.49, "Si": -0.4}, "mean_basin_volumes_Å3": {"Fe": 11.1, "Ge": 15.0, "Si": 13.9}}, "ground_state": {"method": "r²SCAN", "program": "our DFT code", "energy_above_hull_meV_per_atom": 8, "magnetic_order": "ferromagnetic"}, "run_times": {"this_property": ["Our DFT code, r²SCAN single point with Bader charges (8 atoms, 968 k-points, spin-polarised): 69 s on 4 vCPUs (AMD EPYC)."]}}